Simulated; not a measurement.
{"formula": "Ba2InBiAs", "space_group": "P2_1/m", "property": "electric field gradients and quadrupole couplings", "method": {"name": "r²SCAN+rVV10", "program": "dft", "known_error": "In our tests on 74 crystals, none a known magnet or with a U, 83 quadrupole couplings lay typically 10% from the measured ones, but small ones can be far off, and in four salts with nearly degenerate d orbitals Fe's Mössbauer splittings were mostly 1.6 to 3 times too large."}, "notes": ["The gradients are for atoms at rest. Vzz is the tensor's principal value of largest size. A coupling is the size of eQVzz/h, for the isotope's tabulated quadrupole moment Q (Stone, IAEA, INDC(NDS)-0833, 2021, and for Bi arXiv:2503.19488). A site's number counts its element's sites in the structure's order. The gradients are calculated with harder PAW data than usual, which can change the gradients at elements other than Bi by about a tenth.", "Spin–orbit coupling is left out, which can move the gradients at and beside In and Bi. In our tests it moved some heavy elements' by next to nothing, and Bi's in Bi₂Se₃ by over half.", "The gradients are those of the magnetic state, whose order, uneven filling of the orbitals or slight distortion can give a site a gradient or an asymmetry that the structure's symmetry forbids. Where it makes a site's atoms differ, the largest is given. An NQR line leaves out the hyperfine field of that order, which would split it."], "caution": "Some of these results are doubtful; see the notes after them.", "structure": {"cell": {"a": 8.068, "b": 4.745, "c": 10.542, "beta": 107.56}, "sites": [["Ba", "2e", 0.208, 0.25, 0.3965], ["Ba", "2e", 0.2295, 0.25, 0.9791], ["In", "2e", 0.5049, 0.25, 0.7752], ["Bi", "2e", 0.7142, 0.25, 0.3158], ["As", "2e", 0.8357, 0.25, 0.8159]], "relaxed_in": "r²SCAN+rVV10", "starting_structure": "a calculated one from the Alexandria database"}, "values": {"sites": {"Ba1": {"Vzz_1e21_V_per_m2": 12.0, "asymmetry": 0.08, "isotope": "137Ba", "quadrupole_coupling_size_MHz": 68.3, "highest_NQR_line_MHz": 34.2}, "Ba2": {"Vzz_1e21_V_per_m2": -3.61, "asymmetry": 0.88, "isotope": "137Ba", "quadrupole_coupling_size_MHz": 20.6, "highest_NQR_line_MHz": 11.6}, "In": {"Vzz_1e21_V_per_m2": -9.31, "asymmetry": 0.25, "isotope": "115In", "quadrupole_coupling_size_MHz": 174, "highest_NQR_line_MHz": 28.8}, "Bi": {"Vzz_1e21_V_per_m2": -41.3, "asymmetry": 0.51, "Vzz_axis": "at 86° to its shortest bond (to In)", "isotope": "209Bi", "quadrupole_coupling_size_MHz": 422, "highest_NQR_line_MHz": 68.8}, "As": {"Vzz_1e21_V_per_m2": 15.4, "asymmetry": 0.44, "isotope": "75As", "quadrupole_coupling_size_MHz": 116, "highest_NQR_line_MHz": 59.9}}}, "ground_state": {"method": "r²SCAN+rVV10", "program": "dft", "energy_above_hull_meV_per_atom": 99, "magnetic_order": "ferromagnetic", "kind_of_order_is_decided_in_this_method": false}, "notes_on_the_results": {"notes": ["At Bi, a coarser mesh of k-points changes the gradient by 5%.", "By Löwdin's projections, Bi's p orbital along the axis of Vzz holds 1.37 electrons, and the two across it 1.12 each on average. These counts move charge from anions to cations, so they compare only between sites with like neighbours, and to about 0.03 electron. In our tests such counts followed large changes of a gradient, but not always those of about 10%.", "At Ba1, Ba2, In and As, a coarser mesh of k-points may change the gradient by up to a quarter, or by 0.04 × 10²¹ V/m² where it is small.", "Where the asymmetry is near 1, Vzz's sign and axis say little.", "The remaining notes are on the crystal's structure and ground state.", "The magnetic order is undecided, since no order with opposed spins was tried. DFT often gives a metal weak moments that the real one lacks, so this one's may not be real.", "Spin–orbit coupling takes the ground state's density of states at the Fermi level from 0.44 to 0.55 per eV per atom."]}, "run_times": {"this_property": ["r²SCAN+rVV10 single point with electric field gradients (10 atoms, 1,056 k-points, spin-polarised, 800 eV cutoff): 4.9 min on 32 vCPUs (AMD EPYC).", "r²SCAN+rVV10 single point with electric field gradients (10 atoms, 490 k-points, spin-polarised, 800 eV cutoff): 4.8 min on 16 vCPUs (AMD EPYC).", "r²SCAN+rVV10 single point (10 atoms, 240 k-points, spin-polarised): 69 s on 16 vCPUs (AMD EPYC).", "Together these used 4.2 vCPU-hours."]}}